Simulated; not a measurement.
{"formula": "K2Sn2O3", "space_group": "R-3m", "property": "Bader charges", "method": {"name": "r²SCAN, with Bader's analysis of the density", "program": "our DFT code", "known_error": "In our tests on over 100 crystals, our DFT code's and VASP's mean charges of an element differed by 0.01 e in the median, and by about 0.3 e at most, in perchlorates, where our DFT code's match a calculation with all the electrons."}, "notes": ["A Bader charge is not an oxidation state: in a salt it's usually smaller, and in an alloy it also counts how the atoms share the space.", "Our own script averages the atoms' charges, and gives any maximum of the density on a bond between two like atoms of a non-metal or metalloid to those atoms.", "The values leave out spin–orbit coupling.", "The remaining notes are on the crystal's structure and ground state.", "The gap in r²SCAN is typically 20 to 30% too narrow, by our tests.", "With spin–orbit coupling a gap in r²SCAN is usually too narrow, so it needn't be nearer the real one than the gap without."], "caution": "The crystal's structure or ground state is in some doubt; see the notes after the results.", "values": {"mean_charges_e": {"K": 0.82, "Sn": 1.25, "O": -1.38}, "mean_basin_volumes_Å3": {"K": 20.4, "Sn": 28.4, "O": 17.1}}, "structure": {"cell": {"a": 6.014, "c": 14.265}, "sites": [["K", "3a", 0, 0, 0], ["K", "3b", 0, 0, 0.5], ["Sn", "6c", 0, 0, 0.2416], ["O", "9d", 0.5, 0, 0.5]], "relaxed_in": "r²SCAN", "starting_structure": "a measured one from the Crystallography Open Database"}, "ground_state": {"method": "r²SCAN", "program": "our DFT code", "energy_above_hull_meV_per_atom": 5, "magnetic_order": "none"}, "notes_on_the_results": {"notes": ["The remaining notes are on the crystal's structure and ground state.", "The crystal lies 5 meV per atom above another structure of this formula, one from the Materials Project in space group I2_13."]}, "run_times": {"this_property": ["Our DFT code, r²SCAN single point with Bader charges (7 atoms, 7×7×7 k-mesh): 8 s on 4 vCPUs (AMD EPYC)."]}}